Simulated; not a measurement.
{"formula": "CoTi2S4", "space_group": "C2/m", "property": "effective masses", "method": {"name": "HSE06 without spin–orbit coupling or phonons, as the bare bands' conductivity masses, averaged over each edge's carriers at 300 K", "program": "dft"}, "notes": ["Holes at 300 K, from the DFT code's levels in HSE06, without spin–orbit coupling, which isn't set up here for magnets. The sums are on a k-mesh of 3,520 points, which is filled where there are carriers. HSE06's levels were found at 889 distinct points, and give a gap of 0.08 eV.", "HSE06 can open a false gap in a magnetic chalcogenide, pnictide or intermetallic compound of V, Cr, Fe, Co or Ni that is really a metal, or make a real gap far too wide: in one of our tests three times the measured one.", "The remaining notes are on the crystal's structure and ground state.", "Without a U, r²SCAN can turn an insulating sulfide or selenide with moments into a metal, as r²SCAN did GaV₄S₈ in our tests, though most such metals had no gap in HSE06 either.", "r²SCAN can give a metal moments that are too large, or that the real one lacks, and can choose the wrong order."], "caution": "Some of these results are doubtful; see the notes after them.", "structure": {"cell": {"a": 12.761, "b": 3.414, "c": 5.905, "beta": 117.48}, "sites": [["Co", "2a", 0, 0, 0], ["Ti", "4i", 0.254, 0, 0.2432], ["S", "4i", 0.1194, 0, 0.7906], ["S", "4i", 0.375, 0, 0.7107]], "relaxed_in": "r²SCAN", "starting_structure": "a calculated one from the Materials Project"}, "values": {"electron_mass_mₑ": 0.78, "electron_mass_in_the_lightest_direction_mₑ": 0.42, "electron_mass_in_the_heaviest_direction_mₑ": 12, "electron_density_of_states_mass_mₑ": 2.1, "effective_density_of_conduction_states_at_300_K_per_cm3": 7.6e+19, "hole_mass_mₑ": 0.75, "hole_mass_in_the_lightest_direction_mₑ": 0.4, "hole_mass_in_the_heaviest_direction_mₑ": 1.7, "hole_density_of_states_mass_mₑ": 0.92, "effective_density_of_valence_states_at_300_K_per_cm3": 2.2e+19}, "ground_state": {"method": "r²SCAN", "program": "dft", "energy_above_hull_meV_per_atom": 0, "magnetic_order": "antiferromagnetic"}, "notes_on_the_results": {"notes": ["Electrons at 300 K, from the DFT code's levels in HSE06, without spin–orbit coupling, which isn't set up here for magnets. The sums are on a k-mesh of 2,304 points, which is filled where there are carriers. HSE06's levels were found at 502 distinct points, and give a gap of 0.08 eV.", "Over all their valleys, the conductivity mass is 0.42 mₑ along b, 0.74 at 16° from c and 12.3 at 16° from the normal to the bc plane, with a harmonic mean of 0.78. The density-of-states mass is 2.10 mₑ, and so the complexity factor is 4.4, which is that mass over the conductivity mass's harmonic mean in all three directions, both unrounded, to the power 3/2. Among the calculated states within 0.1 eV of the edge, the next band of its spin lies at least 0.27 eV higher at the same wavevector.", "The magnetic cell is twice as large as the crystal's primitive cell. That folds the bands, so the next band can be the same one, brought from another wavevector.", "In these bands the largest site moment is 2.33 μB, against r²SCAN's 1.76 μB. The masses are averaged over any magnetic domains, with the moments held in their order, which a real crystal may have lost at 300 K.", "The least direct gap is only 0.54 eV. Light masses often go nearly as that gap, and then share HSE06's error in it. Their mean at 300 K can be well above the mass at the edge itself.", "Over all their valleys, the conductivity mass is 0.40 mₑ at 5° from c, 1.06 at 5° from the normal to the bc plane and 1.74 along b, with a harmonic mean of 0.75. The density-of-states mass is 0.92 mₑ, and so the complexity factor is 1.3, which is that mass over the conductivity mass's harmonic mean in all three directions, both unrounded, to the power 3/2. Among the calculated states within 0.1 eV of the edge and the valleys within 0.2 eV, the next band of its spin lies at least 0.61 eV lower at the same wavevector.", "HSE06 can misplace one valley against another by 0.1 eV. The assured values, the least that are left with any one moved that far, though none beyond 0.2 eV is moved towards the edge, are 0.91 mₑ for the density-of-states mass and 1.3 for the complexity factor. With such a move either way, of the farther valleys too, or with none, the conductivity mass is estimated at 0.40 to 0.49 mₑ in whichever direction is then lightest, and 1.15 to 1.79 in the heaviest."], "on_the_method": {"known_error": "We have no test on magnets or on so narrow a gap, and in our tests on 15 crystals without moments and with gaps over 1 eV, HSE06's electron masses were typically 10% from the measured ones, while holes' are less sure."}}, "run_times": {"this_property": ["HSE06 single point with band energies, 172 runs (14 atoms, 64 k-points, spin-polarised): from 13 min (bands at 9 k-points) to 48 min (bands at 7 k-points) on 16 vCPUs, summing to 73 h.", "PBEsol+U single point, 6 runs (14 atoms, 18 k-points, spin-polarised): 18 s to 3.0 min each on 4 vCPUs (Intel Xeon), summing to 9.8 min.", "PBEsol+U single point, 2 runs (14 atoms, 18 k-points, spin-polarised): 33 to 46 s each on 16 vCPUs (AMD EPYC).", "PBEsol+U search for the lowest filling of the orbitals (14 atoms, 18 k-points, spin-polarised, light settings): 13 min on 4 vCPUs (Intel Xeon).", "Together these used 1173 vCPU-hours."]}}